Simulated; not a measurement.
{"formula": "LiH6I", "space_group": "Immm", "property": "relaxed structure and formation energy", "method": {"name": "r²SCAN+rVV10", "program": "dft", "known_error": "On layered crystals in our tests, it missed measured formation enthalpies by 0.08 eV per atom and volumes by 1.9% on average. Its competing phases and elements may have used any of our builds. Put on one zero, their energies agreed within 0.13 meV per atom in nine of ten, but about one magnetic run in fifty ended in another state."}, "notes": ["The values with spin–orbit coupling rest on a further run, with no atom moved. All the others leave it out.", "The hull is built from a list of measured and predicted phases of these elements, in the same method. Most of those were relaxed by a learned potential and then loosely by DFT, which in a few left the potential's cell as it was.", "The formation energy leaves out zero-point energy, which matters with so much hydrogen.", "A label such as H1 counts that element's sites, in the structure's order.", "The formation energy is relative to bcc Li, H₂ molecules and solid I₂.", "Our list of phases has no other structure of this formula, so none was compared.", "The gap in r²SCAN+rVV10 is typically 20 to 30% too narrow, by our tests.", "With spin–orbit coupling a gap in r²SCAN+rVV10 is usually too narrow, so it needn't be nearer the real one than the gap without."], "values": {"formation_energy_eV_per_atom": -0.275, "energy_above_hull_meV_per_atom": 70, "cohesive_energy_eV_per_atom": 2.41, "band_gap_eV": 5.27, "gap_is_direct": false, "least_direct_gap_eV": 5.3, "density_g_per_cm3": 1.81, "volume_Å3_per_atom": 16.01, "magnetic_order": "none", "formation_energy_with_spin_orbit_eV_per_atom": -0.271, "band_gap_with_spin_orbit_eV": 5.09, "least_direct_gap_with_spin_orbit_eV": 5.15, "dimensions_of_bonding": 2, "is_polar": false, "nearest_neighbours_Å": {"H–H": 0.75, "Li–H": 2.15, "Li–I": 2.68}, "neighbours": {"Li": "8 H (4 at 2.15 and 4 at 2.43 Å) and 2 I at 2.68 Å (I–Li–I 180°)", "H1": "1 H at 0.75 Å and 2 Li at 2.43 Å", "H2": "1 H at 0.75 Å and 1 Li at 2.15 Å", "I": "2 Li at 2.68 Å (180° apart)"}, "lowest_mixture_of_other_formulas": [{"formula": "H2", "space_group": "I4/mmm", "share_of_atoms": 0.75, "formation_energy_eV_per_atom": -0.004, "structure_is_from": "the Materials Project"}, {"formula": "LiI", "space_group": "Fm-3m", "share_of_atoms": 0.25, "formation_energy_eV_per_atom": -1.365, "structure_is_from": "the Materials Project"}], "energy_above_that_mixture_meV_per_atom": 70}, "structure": {"cell": {"a": 4.804, "b": 5.363, "c": 9.943}, "sites": [["Li", "2a", 0, 0, 0], ["H", "4h", 0, 0.4296, 0.5], ["H", "8l", 0, 0.07, 0.2127], ["I", "2d", 0.5, 0, 0.5]], "relaxed_in": "r²SCAN+rVV10", "before_relaxation": {"source": "a calculated one from the Alexandria database", "space_group": "Immm", "cell": {"a": 4.542, "b": 5.337, "c": 9.933}, "sites": [["Li", "2a", 0, 0, 0], ["H", "4h", 0, 0.4283, 0.5], ["H", "8l", 0, 0.0711, 0.2079], ["I", "2d", 0.5, 0, 0.5]]}}, "notes_on_the_results": {"notes": ["DFT reaches this structure both by itself and after a learned potential has taken the relaxation's first steps. No distortion of lower symmetry was looked for, except any that an order of spins or orbitals brings, so the crystal may be unstable against one.", "Through its 8 H and 2 I, Li shares edges with 2 Li, and corners with 2 Li.", "The strongest bonds, judged by their lengths, form layers, and the shortest contact between those is H–H at 3.17 Å.", "No moments survive from a start with parallel spins.", "The band gap is indirect, from a point near k = (0, 0.44, 0.01) to the zone-boundary point k = (0.5, 0.5, 0.5). The least direct gap lies at a point near k = (0, 0.54, 0.04). Here k is in the reciprocal axes of the conventional cell."]}, "run_times": {"relaxation_and_ground_state": ["The learned potential PET-MAD, first guess at the structure, which DFT may not use (8 atoms): 15 s on 4 vCPUs (AMD EPYC).", "r²SCAN+rVV10 single point, 3 runs (8 atoms): from 6 s (75 k-points, spin-polarised) to 6 s (48 k-points) on 4 vCPUs (Intel Xeon), summing to 18 s.", "r²SCAN+rVV10 relaxation, 4 runs (8 atoms): from 8 s (75 k-points, 2 steps) to 16 s (75 k-points, 9 steps) on 4 vCPUs (Intel Xeon), summing to 41 s.", "r²SCAN+rVV10 relaxation (8 atoms, 320 k-points, 2 steps): 5 s on 16 vCPUs (Intel Xeon).", "r²SCAN+rVV10 single point with band energies, 3 runs (8 atoms, 75 k-points): from 4 s (bands at 10 k-points) to 8 s (bands at 43 k-points) on 4 vCPUs (Intel Xeon), summing to 19 s.", "r²SCAN+rVV10+SOC single point with band energies (8 atoms, 48 k-points, bands at 11 k-points): 7 s on 4 vCPUs (Intel Xeon).", "r²SCAN+rVV10+SOC single point with band energies (8 atoms, 48 k-points, with a search for the band edges over many further k-points): 8 s on 16 vCPUs (Intel Xeon).", "Together these used 10 vCPU-minutes."]}}